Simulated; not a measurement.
{"formula": "WCrIr6", "space_group": "P-6m2", "property": "Mössbauer parameters", "of": {"nucleus": "193Ir"}, "method": {"name": "r²SCAN", "program": "dft", "known_error": "These runs use the DFT code's usual PAW data, as the ground state did."}, "notes": ["The hyperfine field rests on the calculated magnetic order, leaves out its orbital and dipolar parts, which can be as large, and isn't given as a value. It has hardly been tested at this nucleus, and may be several times off.", "Spin–orbit coupling is left out, which can move the gradients at and beside W and Ir. In our tests it moved some heavy elements' by next to nothing, and Bi's in Bi₂Se₃ by over half.", "The gradients are those of the magnetic state, whose order, uneven filling of the orbitals or slight distortion can give a site a gradient or an asymmetry that the structure's symmetry forbids.", "The remaining notes are on the crystal's structure and ground state.", "r²SCAN puts the magnetic metals Cr, Fe and Co too low in energy beside many of their compounds, so one that has been made can seem unstable, most of all where that element is among its competing phases.", "r²SCAN can give a metal moments that are too large, or that the real one lacks, and can choose the wrong order."], "structure": {"cell": {"a": 5.468, "c": 4.367}, "sites": [["W", "1a", 0, 0, 0], ["Cr", "1d", "1/3", "2/3", 0.5], ["Ir", "3j", 0.499, 0.501, 0], ["Ir", "3k", 0.8322, 0.1678, 0.5]], "relaxed_in": "r²SCAN", "starting_structure": "a calculated one from the Open Quantum Materials Database"}, "values": {"sites": {"Ir1": {"isomer_shift_mm_per_s": 0.49, "quadrupole_splitting_mm_per_s": -0.37, "Vzz_1e21_V_per_m2": -2.39, "asymmetry": 0.18, "Vzz_axis": "along c", "contact_hyperfine_field_T": null}, "Ir2": {"isomer_shift_mm_per_s": 0.5, "quadrupole_splitting_mm_per_s": -1.4, "Vzz_1e21_V_per_m2": -8.9, "asymmetry": 0.34, "Vzz_axis": "along c", "contact_hyperfine_field_T": null}}, "mean_isomer_shift_mm_per_s": 0.49}, "ground_state": {"method": "r²SCAN", "program": "dft", "energy_above_hull_meV_per_atom": 18, "magnetic_order": "ferromagnetic"}, "notes_on_the_results": {"notes": ["The parameters are for atoms at rest. Velocities are for the γ ray of 73 keV. The splitting has the sign of eQVzz, for the ground level's tabulated quadrupole moment Q of +751 mb (Stone, IAEA, INDC(NDS)-0833, 2021). A site's number counts its element's sites in the structure's order.", "At Ir1 the calculation gives a contact hyperfine field of −26.7 T, counted as positive along the crystal's net spin moment.", "At Ir2 the calculation gives a contact hyperfine field of −35.9 T, counted as positive along the crystal's net spin moment.", "By Löwdin's projections in the DFT code, Ir1's d orbitals hold 7.87 electrons, and dxy + dx²−y² − (dxz + dyz)/2 − dz² is −0.01, with z along the axis of Vzz; Ir2's d orbitals hold 7.87 electrons, and dxy + dx²−y² − (dxz + dyz)/2 − dz² is +0.05, with z along the axis of Vzz. These counts move charge from anions to cations, so they compare only between sites with like neighbours, and to about 0.03 electron. A positive imbalance makes Vzz more positive, but uneven p orbitals, which aren't counted, often outweigh it.", "The isomer shift is against Ir metal, from the density at the nucleus by a straight line that is fitted to the measured shifts of 7 sites. So few sites make the known error itself unsure, and five of them are complex ions, which we calculated in salts of our own choice."]}, "run_times": {"this_property": ["r²SCAN single point with electric field gradients (8 atoms, 4,275 k-points, spin-polarised): 46 s on 16 vCPUs (Intel Xeon).", "r²SCAN single point with electric field gradients on a coarser k-mesh as a check (8 atoms, 2,160 k-points, spin-polarised): 3.3 min on 4 vCPUs (Intel Xeon).", "r²SCAN single point (8 atoms, 972 k-points, spin-polarised): 2.1 min on 4 vCPUs (AMD EPYC).", "Together these used 34 vCPU-minutes."]}}